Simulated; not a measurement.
{"formula": "Mg2TaN3", "space_group": "Cmc2_1", "property": "piezoelectric response", "method": {"name": "r²SCAN, from the Berry phases and stresses of strained cells, the Born charges and the vibrations at Γ, at 0 K", "program": "dft", "known_error": "In our tests of r²SCAN on three crystals like wurtzite, d₃₃ was 2 to 20% from the measured one, and a soft crystal's coefficients, or those whose electrons' and atoms' parts largely cancel, can be much further off."}, "notes": ["The coefficients are the independent ones of one domain, in Voigt's notation, with x along a and y in the plane of a and b. e is for a held strain, and d for a free crystal. Both change sign in the inverted crystal.", "The values leave out spin–orbit coupling.", "The remaining notes are on the crystal's structure and ground state.", "The gap in r²SCAN is typically 20 to 30% too narrow, by our tests."], "values": {"largest_longitudinal_e_C_per_m2": 1.56, "largest_longitudinal_d_pC_per_N": 24.5, "largest_shear_d_pC_per_N": 27.9, "size_of_hydrostatic_d_pC_per_N": 6.0, "largest_longitudinal_g_mV_m_per_N": 175, "largest_thickness_coupling_k2_percent": 15.4, "largest_shear_thickness_coupling_k2_percent": 21.8, "largest_clamped_film_e31f_C_per_m2": 1.74, "largest_harvesting_figure_GPa": 27.5, "e_C_per_m2": {"e15": -0.17, "e24": -0.21, "e31": -0.38, "e32": -0.53, "e33": 1.56}, "d_pC_per_N": {"d15": -2.4, "d24": -2.8, "d31": -7.4, "d32": -11.1, "d33": 24.5}, "elastic_constants_GPa": {"C11": 229, "C12": 94.3, "C13": 96.2, "C22": 229, "C23": 111, "C33": 143, "C44": 74.2, "C55": 73.0, "C66": 56.3}}, "structure": {"cell": {"a": 10.123, "b": 5.94, "c": 5.259}, "sites": [["Mg", "8b", 0.1696, 0.1612, 0], ["Ta", "4a", 0, 0.3321, 0.4995], ["N", "4a", 0, 0.3498, 0.876], ["N", "8b", 0.1557, 0.176, 0.3994]], "relaxed_in": "r²SCAN", "starting_structure": "a calculated one from the Materials Project"}, "ground_state": {"method": "r²SCAN", "program": "dft", "energy_above_hull_meV_per_atom": 53, "magnetic_order": "none"}, "notes_on_the_results": {"notes": ["The longitudinal e is largest in size along c, at +1.56 C/m². Of that, −0.68 comes from the electrons with the atoms held, and +2.24 from the atoms' shifts.", "A plate's most nearly longitudinal thickness vibration has a coupling k² of up to 15.4%, with the plate's normal along c. Along it, the static permittivity with the cell held is 10.5, and the stiffness against stretching is 143 GPa. A shear thickness vibration's k² is up to 21.8%, with the normal along (x, y, z) = (0.00, 0.56, 0.83). Its motion is along (x, y, z) = (0.00, 0.73, −0.68), with an e of 0.94 C/m² in size and a stiffness at zero field of 36.7 GPa. The static permittivity along that normal is 9.9.", "In a film that its substrate holds in the plane, the transverse coefficient e₃₁,f, which is the charge on its faces for a stretch in the plane, is up to 1.74 C/m² in size, with the film's normal along c. With that normal, e₃₁,f is −1.74 C/m² for a stretch along (x, y, z) = (0.00, 1.00, 0.00), against −1.43 for one across that. Of the −1.74, +0.94 comes from the electrons with the atoms held, and −2.68 from the atoms' shifts, to which the vibration at 440 cm⁻¹ (75% N and 24% Mg, by kinetic energy) gives −1.52. The harvesting figure e₃₁,f²/ε is up to 27.5 GPa, with the normal along c, where the film's relative permittivity is 12.5.", "In size, the largest longitudinal d is 24.5 pC/N, along c. The largest voltage coefficient g of a plate with electrodes on its faces, which is d over the free crystal's permittivity, both along its normal, is 175 mV m/N, along c. The largest shear coefficient of any cut is 27.9 pC/N in size, with the field along (x, y, z) = (0.00, 0.57, 0.82), and the shear in a plane that contains the field. The hydrostatic coefficient, which is the polarisation that an equal pressure on all sides gives, is 6.0 pC/N in size. For a field along the polar axis, in whichever sense gives the larger result, the least of the three principal strain coefficients is −11.1 pC/N.", "The remaining notes are on the crystal's structure and ground state.", "The crystal lies 53 meV per atom above another structure of this formula, one built by analogy with a form of Mg₂NbN₃, in space group C2/m."]}, "run_times": {"this_property": ["r²SCAN DFPT Γ-point phonons, permittivity and Born charges with their ground state (12 atoms, 72 k-points, further k-points of its own for the field's response): 50 s on 4 vCPUs (AMD EPYC 9R45).", "r²SCAN single point with Berry-phase polarisation, 7 runs (12 atoms, 5×5×5 k-mesh): 10 to 14 s each on 4 vCPUs (AMD EPYC), summing to 84 s.", "Together these used 8.9 vCPU-minutes."]}}